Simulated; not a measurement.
{"formula": "HoS", "space_group": "Fm-3m", "property": "surface energy and work function", "of": {"face": "(1 1 1)", "terminations": ["Ho, with S at 1.58 Å beneath it as cut", "S, with Ho at 1.58 Å beneath it as cut"]}, "method": {"name": "r²SCAN on a slab", "program": "our DFT code", "known_error": "In our r²SCAN tests, work functions were 0.2 eV too low on average and up to 0.7 (37 faces of 16 crystals), and five elements' mean surface energies within 21% of measurement; compounds' are untested."}, "notes": ["The surface stress is rough: in our test on one face of a metal, it went from 0.8 to 1.9 N/m with the mesh and the thickness.", "The cut breaks 23.2 Ho–S (2.74 Å) bonds per nm², for the two new faces together.", "The slab's two sides differ, so its energy and stress are their means, and any pair of numbers is in the order of the terminations.", "The slab is bare and stoichiometric. A learned potential (PET-OMat) chose its cut and starting positions, from which r²SCAN relaxed it, with its middle held. A reconstruction may have been missed, and no other thickness was tried.", "The remaining notes are on the crystal's structure and ground state.", "Ho is calculated as trivalent, with its 4f electrons held in the core, so their moment and levels are left out. Its PAW file is pslibrary's, regenerated with an added f projector that was set by agreement with VASP."], "values": {"mean_surface_energy_J_per_m2": 1.28, "work_function_eV": [3.89, 5.18], "mean_tensile_surface_stress_averaged_over_directions_N_per_m": 0.2, "outer_atoms_move_out_from_slab_middle_A": [{"Ho": -0.03}, {"S": 0.01}]}, "structure": {"cell": {"a": 5.47}, "sites": [["Ho", "4a", 0, 0, 0], ["S", "4b", 0.5, 0.5, 0.5]], "relaxed_in": "r²SCAN", "starting_structure": "a measured one from the Crystallography Open Database", "slab": {"atoms": 10, "thickness_A": 15.8, "surface_cell": {"a": 3.87, "b": 3.87, "gamma": 120.0}}}, "ground_state": {"method": "r²SCAN", "program": "our DFT code", "energy_above_hull_meV_per_atom": 0, "magnetic_order_without_4f_moments": "none"}, "notes_on_the_results": {"notes": ["Another cut of this face gives 1.21 J/m²."]}, "run_times": {"this_property": ["The learned potential PET-OMat, first guess at the structure, which DFT may not use (2 atoms): 10 s on 4 vCPUs (AMD EPYC).", "The learned potential PET-OMat, screening and relaxations of candidate slabs, 3 runs (at most 112 atoms): from 24 s (1 face) to 39 s (7 faces) on 16 vCPUs (AMD EPYC), summing to 92 s.", "Our DFT code, r²SCAN relaxation in a fixed cell, 5 runs (cell with vacuum, 5 steps): from 10 s (10 atoms, 100 k-points) to 35 s (32 atoms, 35 k-points) on 16 vCPUs (AMD EPYC), summing to 1.7 min.", "Our DFT code, r²SCAN single point, 7 runs: from 18 s (2 atoms, 4,116 k-points) to 49 s (4 atoms, 2,380 k-points) on 4 vCPUs (AMD EPYC), summing to 3.8 min.", "Our DFT code, r²SCAN single point, 3 runs (cell with vacuum): from 22 s (16 atoms, 140 k-points) to 2.0 min (32 atoms, 70 k-points) on 16 vCPUs, summing to 3.0 min.", "Together these used 1.9 vCPU-hours.", "These runs were for 5 cuts of its faces together."]}}